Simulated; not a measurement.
{"about": "The threshold displacement energy is the least kinetic energy that one atom of a crystal has to be given for a defect to be left behind. It decides which ions and electrons damage the crystal in plasma etching, ion implantation and electron microscopy, and it depends strongly on the direction of the kick.", "case": "N, bonded to 4 B, in BN (zinc blende structure), kicked in one direction (random direction 2, along [−0.08 −1 −0.75], 33° from pointing at a bonded neighbour)", "series": ["Displacing N, bonded to 4 B, in BN (zinc blende structure), as the kick's direction (indexed in cubic axes) changes", "Displacing an atom X, bonded to 4 A, in crystals AX of the zinc blende structure, with the kick's direction fixed (random direction 2, along [−0.08 −1 −0.75], 33° from pointing at a bonded neighbour), as the crystal changes"], "method": "Born–Oppenheimer molecular dynamics in r²SCAN, in VASP (plane waves to 400 eV, the PAW files B_GW, N_GW_new, the Γ point alone, no spin, and Gaussian smearing of 0.1 eV), in a cell of 184 atoms at the lattice constants of r²SCAN. One atom of the relaxed crystal is given the kick, and our own velocity Verlet integrator moves the atoms on VASP's forces. Friction on the half of the atoms that lie farthest from the kick stands in for the rest of the crystal. A trajectory ends once every atom is back on a site of its own element, though not necessarily its first one, or once the damage has stopped changing. What is left is then relaxed, and counts as damage if an atom is still out of place and the cell lies over 0.5 eV above the perfect one. The kick is raised in strides of 20%, or more while no atom gets far, and the first stride that leaves damage is halved. Where an atom first went over 1.8 bonds and came back, at under two thirds of the threshold, the kicks 9.5% on either side are tried too.", "limits": "The nuclei are classical and start at rest, with no thermal or zero-point motion, which would blur the threshold. The electrons stay in their lowest state without spin, so excited states and doping play no part. The cell as a whole is neutral, though a vacancy and an interstitial in it can take opposite charges. Damage counts as lasting if it's still there at the end, however small the barrier to its healing, so much of it may not survive at room temperature. A stronger kick doesn't always leave more damage, and a narrow window of damage can be missed between the kicks that were tried, or below them.", "tests_of_the_method": "The cell's size, the friction and the rules for ending a trajectory were tested without DFT, on 180 thresholds in eight classical models of Si, diamond, SiC, GaN, CdTe, quartz and MgO, against longer runs in cells of about 4,000 atoms with no friction, and with the damage relaxed in both. Of the thresholds for any damage, 60% were the same and 86% within 20%, but 8% differed by over a factor of 1.5, and those for a vacancy and an interstitial did about as well. In the same models a search in steps of 9.5% found a lower window of damage in a tenth of the cases, a median 30% lower. The PAW files' errors at short range are from two free atoms' energy in r²SCAN, in VASP at 400 eV, less that with all electrons, in PySCF. Of 24 relaxed vacancy–interstitial pairs that were drawn at random (in Al2O3, AlN, GaAs, Ge, MgO, Si3N4, SiC, SiGe, SiO2), and run for 0.5 ps at about 250 K, 24 lasted. ", "lab_check": "In tetrahedral semiconductors this method passed its check against measurements. It sets r²SCAN's least threshold for a vacancy and an interstitial, over 10 to 16 directions, against one study's least threshold for each atom, as measured by irradiation with electrons: Si in Si, 10.4 against 12.9 eV (−19%, Loferski and Rappaport, Phys. Rev. 111, 432 (1958)); Ge in Ge, 9.52 against 14.5 eV (−34%, Loferski and Rappaport, Phys. Rev. 111, 432 (1958)); C in diamond, 31.1 against 35 eV (−11%, Phys. Rev. B 14, 3690 (1976)); C in SiC (3C), 18 against 21 eV (−14%, Limoge, C. R. Physique 9, 370 (2008)); As in GaAs, 10.4 against 10 eV (+4%, Barry et al., IEEE Trans. Nucl. Sci. 37, 1726 (1990)); P in InP, 10.4 against 8 eV (+30%, Massarani and Bourgoin, Phys. Rev. B 34, 2470 (1986)); Ga in GaN, 23.7 against 19 eV (+25%, IEEE Trans. Nucl. Sci. (2002)). The median error is 19%, against a pass mark of 25%. Of the 13 pairs whose measured values differ by a factor of 1.5 or more, 11 are in the right order, against a mark of 80%, and the error in their log ratios is 32% of those ratios' size, against a mark of 50%. Our rule for an empty site was changed after InP's first results had been seen. That is 7 of the 14 atoms that were planned, and the rest were left out for their cost and their little use in chips. Indium in InP wasn't among them, as its two measurements disagree (3 to 4 eV, and 6.7), but our 10.4 eV is at least 55% over both, and with 6.7 the pairs' order would just miss its mark. Our damage may be among any element and has to last only a picosecond or less, whereas a measurement is put down to one element, and sees only defects that last far longer.", "crystal_in_r²SCAN": {"name": "BN (zinc blende structure)", "axes_in_which_directions_are_indexed_Å": {"a": [3.609, 0.0, 0.0], "b": [0.0, 3.609, 0.0], "c": [0.0, 0.0, 3.609]}, "volume_per_atom_Å³": 5.88, "masses_Da": {"B": 10.81, "N": 14.01}, "shortest_distance_between_the_supercell's_images_Å": 11.1, "the_struck_atom's_bonds_Å": {"B": [1.56, 1.56, 1.56, 1.56]}, "the_struck_atom's_Bader_charge": -2.19, "mean_Bader_charges": {"B": 2.19, "N": -2.19}}, "direction": {"name": "random direction 2, along [−0.08 −1 −0.75], 33° from pointing at a bonded neighbour", "unit_vector": [-0.061, -0.8, -0.597], "atoms_near_its_line": [{"element": "B", "ahead_Å": 0.13, "aside_Å": 1.56}, {"element": "B", "ahead_Å": 1.32, "aside_Å": 0.84}, {"element": "N", "ahead_Å": 2.52, "aside_Å": 0.4}, {"element": "B", "ahead_Å": 2.65, "aside_Å": 1.39}, {"element": "B", "ahead_Å": 3.84, "aside_Å": 0.87}]}, "threshold_displacement_energy_in_r²SCAN": {"for_any_lasting_damage": {"eV": 31.1, "between_eV": [29.7, 32.6]}, "for_a_vacancy_and_an_interstitial": {"eV": 31.1, "between_eV": [29.7, 32.6]}, "about": "Each is the middle of the two kicks that it lies between. The second needs an empty site: one that is left over when as many sites as possible are each given an atom of their own, within 0.8 of their shortest bond, or 0.65 for an atom of another element that has a nearer site. The second is usually sought up to three times the first, or 153 eV. The first also counts switched bonds and swapped atoms, if they cost over 0.5 eV. Either counts damage among any of the crystal's elements, and not only the struck one."}, "kicks_tried_in_r²SCAN": [{"kick_eV": 11.9, "outcome": "no damage: the crystal healed", "farthest_move_of_the_struck_atom_Å": 0.83, "most_kinetic_energy_of_another_atom_eV": 2.1, "fs": 41, "steps": 28, "drift_in_energy_as_percent_of_the_kick": 0.1}, {"kick_eV": 17.2, "outcome": "no damage: the crystal healed", "farthest_move_of_the_struck_atom_Å": 1.06, "most_kinetic_energy_of_another_atom_eV": 3.0, "fs": 42, "steps": 33, "drift_in_energy_as_percent_of_the_kick": -0.4}, {"kick_eV": 20.6, "outcome": "no damage: the crystal healed", "farthest_move_of_the_struck_atom_Å": 1.23, "most_kinetic_energy_of_another_atom_eV": 3.6, "fs": 44, "steps": 36, "drift_in_energy_as_percent_of_the_kick": -0.3}, {"kick_eV": 24.8, "outcome": "no damage: the crystal healed as it was relaxed", "farthest_move_of_the_struck_atom_Å": 2.13, "most_kinetic_energy_of_another_atom_eV": 4.3, "fs": 143, "steps": 78, "drift_in_energy_as_percent_of_the_kick": 0.8}, {"kick_eV": 29.7, "outcome": "no damage: the crystal healed", "farthest_move_of_the_struck_atom_Å": 2.48, "most_kinetic_energy_of_another_atom_eV": 5.0, "fs": 131, "steps": 71, "drift_in_energy_as_percent_of_the_kick": -0.7}, {"kick_eV": 32.6, "outcome": "damage (empty sites: 1 N; atoms between sites or sharing one: 2 N)", "farthest_move_of_the_struck_atom_Å": 2.68, "most_kinetic_energy_of_another_atom_eV": 5.3, "stored_energy_eV": 14.61, "fs": 185, "steps": 91, "drift_in_energy_as_percent_of_the_kick": -0.6}, {"kick_eV": 35.7, "outcome": "damage (empty sites: 1 N; atoms between sites or sharing one: 2 N)", "farthest_move_of_the_struck_atom_Å": 2.86, "most_kinetic_energy_of_another_atom_eV": 5.7, "stored_energy_eV": 14.61, "fs": 183, "steps": 95, "drift_in_energy_as_percent_of_the_kick": -0.4}], "course_of_the_weakest_damaging_kick_in_r²SCAN": {"kick_eV": 32.6, "columns": ["fs", "the struck atom's distance from its site, Å", "its kinetic energy, eV", "the cell's potential energy, eV"], "rows": [[2.66, 0.54, 25.95, 6.48], [3.75, 0.74, 20.27, 11.31], [5.54, 1.0, 14.36, 13.73], [7.7, 1.27, 11.25, 15.27], [12.05, 1.7, 5.05, 22.13], [18.26, 2.11, 1.95, 23.97], [27.34, 2.48, 1.06, 26.45], [39.51, 2.68, 0.34, 22.66], [57.96, 2.24, 1.08, 22.69], [88.26, 1.96, 0.2, 21.29], [130.58, 2.32, 0.13, 21.65]], "highest_potential_energy": {"eV": 26.45, "as_percent_of_the_kick": 81, "fs": 27.3, "the_struck_atom's_distance_from_its_site_Å": 2.48}, "most_kinetic_energy_of_another_atom": {"element": "B", "eV": 5.34, "fs": 6.9}, "closest_approaches_Å": {"B–B": 1.85, "B–N": 1.08, "N–N": 1.19}, "error_of_the_PAW_files_for_two_free_atoms_that_close_as_percent_of_the_kick": {"B–N": -0.2, "N–N": 0.3}}, "what_it_leaves_in_r²SCAN": {"kick_eV": 32.6, "the_struck_atom_ends": "sharing a site of N with an atom of N, 2.2 Å from its start", "empty_sites": [{"element": "N", "from_the_struck_atom's_site_Å": 0.0}], "atoms_out_of_place": 2, "those_atoms": [{"atom": "the struck N (number 1)", "moved_Å": 2.21, "nearest_site": "N", "from_that_site_Å": 0.58, "from_the_nearest_empty_site_or_its_periodic_image_Å": 2.21, "shares_that_site_with_number": 183, "neighbours_Å": [["N", 1.31], ["B", 1.46], ["B", 1.47], ["B", 1.68]]}, {"atom": "another N (number 183)", "moved_Å": 0.76, "nearest_site": "N", "from_that_site_Å": 0.76, "from_the_nearest_empty_site_or_its_periodic_image_Å": 2.92, "shares_that_site_with_number": 1, "neighbours_Å": [["N", 1.31], ["B", 1.33], ["B", 1.35]]}], "atoms_that_took_a_like_atom's_site": 0, "stored_energy_eV": 14.61, "stored_as_percent_of_the_kick": 45}, "energies_by_method": {"about": "Single points in VASP, without spin, on the r²SCAN structures from the kick of 32.6 eV, each less the perfect cell's energy in the same method. They show how far the methods agree on the energies behind the threshold, and aren't thresholds themselves.", "potential_energy_of_its_highest_frame": {"r²SCAN": {"eV": 26.45}, "PBEsol": {"eV": 24.85, "percent_over_r²SCAN": -6.1}, "RPBE": {"eV": 25.4, "percent_over_r²SCAN": -4.0}, "HSE06": {"eV": 26.45, "percent_over_r²SCAN": 0.0}, "with_other_settings": {"r²SCAN on four k-points": {"eV": 26.4, "percent_over_r²SCAN": -0.2}}, "the_methods_agree_on_its_sign": true}, "energy_stored_in_the_relaxed_damage": {"r²SCAN": {"eV": 14.61}, "PBEsol": {"eV": 13.94, "percent_over_r²SCAN": -4.6}, "RPBE": {"eV": 14.35, "percent_over_r²SCAN": -1.7}, "HSE06": {"eV": 14.49, "percent_over_r²SCAN": -0.8}, "with_other_settings": {"r²SCAN on four k-points": {"eV": 14.61, "percent_over_r²SCAN": 0.0}}, "the_methods_agree_on_its_sign": true}, "spin": "In r²SCAN, a start from parallel moments on the atoms around the damage finds no lower state with spin."}, "projectiles_from_r²SCAN's_threshold_for_any_damage": {"about": "The least energy with which each could hand a free atom of this element 31.1 eV, in one head-on collision. These aren't a real ion's thresholds: it loses energy on its way in and pushes on several atoms at once, but in a compound can hand on more by way of another element's atom.", "ions_eV": {"H": 124.0, "He": 45.0, "B": 31.6, "F": 31.8, "Ar": 40.5, "As": 58.6, "Xe": 89.3}, "electron_keV": 170.0}, "structures": {"about": "Lengths are in Å, positions are Cartesian, and atoms are counted from 0.", "primitive_cell": {"symbols": ["B", "N"], "cell": [[0.0, 1.8044, 1.8044], [1.8044, 0.0, 1.8044], [1.8044, 1.8044, 0.0]], "positions": [[0.0, 0.0, 0.0], [0.9022, 0.9022, 0.9022]]}, "struck_atom_of_the_primitive_cell": 1, "supercell_in_primitive_vectors": [[5, -2, -3], [3, 3, -2], [4, -2, 2]], "struck_atom_of_the_supercell": {"number": 1, "starts_at": [0.902, 0.902, 0.902]}, "supercell_after_the_kick_of_32.6_eV": {"symbols": ["B", "N", "B", "N", "B", "N", "B", "N", "B", "N", "B", "N", "B", "N", "B", "N", "B", "N", "B", "N", "B", "N", "B", "N", "B", "N", "B", "N", "B", "N", "B", "N", "B", "N", "B", "N", "B", "N", "B", "N", "B", "N", "B", "N", "B", "N", "B", "N", "B", "N", "B", "N", "B", "N", "B", "N", "B", "N", "B", "N", "B", "N", "B", "N", "B", "N", "B", "N", "B", "N", "B", "N", "B", "N", "B", "N", "B", "N", "B", "N", "B", "N", "B", "N", "B", "N", "B", "N", "B", "N", "B", "N", "B", "N", "B", "N", "B", "N", "B", "N", "B", "N", "B", "N", "B", "N", "B", "N", "B", "N", "B", "N", "B", "N", "B", "N", "B", "N", "B", "N", "B", "N", "B", "N", "B", "N", "B", "N", "B", "N", "B", "N", "B", "N", "B", "N", "B", "N", "B", "N", "B", "N", "B", "N", "B", "N", "B", "N", "B", "N", "B", "N", "B", "N", "B", "N", "B", "N", "B", "N", "B", "N", "B", "N", "B", "N", "B", "N", "B", "N", "B", "N", "B", "N", "B", "N", "B", "N", "B", "N", "B", "N", "B", "N"], "cell": [[-9.0221, 3.6089, 5.4133], [1.8044, 1.8044, 10.8266], [0.0, 10.8266, 3.6089]], "positions": [[-0.24, -0.19, -0.21], [1.33, -0.64, -0.62], [0.04, 1.83, 1.82], [0.92, 2.71, 2.71], [-0.01, 5.41, 1.8], [0.9, 6.32, 2.7], [-1.8, 1.81, 3.6], [-0.9, 2.71, 4.5], [0.0, 3.62, 3.61], [0.9, 4.51, 4.51], [-0.01, 1.8, 5.4], [0.9, 2.7, 6.32], [-3.6, 3.61, 3.61], [-2.7, 4.51, 4.51], [-1.81, 5.41, 3.6], [-0.9, 6.32, 4.51], [-0.02, 7.22, 3.57], [0.91, 8.16, 4.49], [-1.8, 3.61, 5.41], [-0.9, 4.51, 6.31], [0.0, 5.42, 5.41], [0.9, 6.32, 6.31], [0.0, 3.61, 7.22], [0.91, 4.5, 8.12], [-5.35, 3.64, 5.45], [-4.47, 4.54, 6.34], [-3.59, 5.43, 5.42], [-2.69, 6.32, 6.32], [-1.8, 7.22, 5.41], [-0.89, 8.13, 6.3], [0.01, 9.04, 5.39], [0.92, 9.96, 6.29], [-3.59, 3.62, 7.24], [-2.7, 4.52, 8.13], [-1.8, 5.42, 7.22], [-0.9, 6.32, 8.11], [0.0, 7.22, 7.2], [0.9, 8.12, 8.1], [-1.81, 3.61, 9.02], [-0.91, 4.52, 9.93], [0.0, 5.41, 9.02], [0.91, 6.3, 9.91], [-0.01, 3.61, 10.83], [0.93, 4.49, 11.73], [-7.15, 5.47, 5.45], [-6.3, 6.34, 6.34], [-5.4, 7.24, 5.42], [-4.51, 8.13, 6.32], [-3.61, 9.03, 5.41], [-2.71, 9.93, 6.31], [-1.81, 10.83, 5.41], [-0.87, 11.73, 6.29], [-7.14, 3.63, 7.28], [-6.29, 4.53, 8.15], [-5.39, 5.43, 7.24], [-4.5, 6.33, 8.13], [-3.6, 7.23, 7.22], [-2.71, 8.12, 8.12], [-1.8, 9.02, 7.21], [-0.91, 9.92, 8.1], [0.01, 10.83, 7.21], [0.9, 11.73, 8.12], [-5.39, 3.61, 9.05], [-4.51, 4.51, 9.94], [-3.6, 5.42, 9.03], [-2.71, 6.31, 9.93], [-1.81, 7.21, 9.02], [-0.91, 8.11, 9.91], [-0.01, 9.01, 9.0], [0.88, 9.9, 9.89], [-3.61, 3.61, 10.84], [-2.71, 4.51, 11.73], [-1.81, 5.41, 10.82], [-0.9, 6.3, 11.72], [-0.01, 7.2, 10.81], [0.88, 8.09, 11.7], [-1.81, 3.61, 12.63], [-0.9, 4.51, 13.53], [0.01, 5.41, 12.63], [0.9, 6.31, 13.53], [-7.21, 7.23, 7.23], [-6.31, 8.13, 8.13], [-5.42, 9.03, 7.22], [-4.51, 9.93, 8.12], [-3.62, 10.83, 7.21], [-2.71, 11.73, 8.1], [-7.21, 5.42, 9.04], [-6.31, 6.32, 9.93], [-5.41, 7.22, 9.03], [-4.52, 8.12, 9.93], [-3.62, 9.02, 9.02], [-2.72, 9.92, 9.91], [-1.83, 10.82, 8.99], [-0.95, 11.72, 9.87], [-5.42, 5.41, 10.84], [-4.52, 6.31, 11.74], [-3.62, 7.21, 10.83], [-2.72, 8.1, 11.72], [-1.83, 9.0, 10.81], [-0.95, 9.89, 11.7], [-0.08, 10.8, 10.75], [0.76, 11.68, 11.59], [-3.61, 5.41, 12.64], [-2.71, 6.31, 13.54], [-1.82, 7.19, 12.63], [-0.94, 8.08, 13.52], [-0.08, 8.95, 12.61], [0.77, 9.79, 13.48], [-7.24, 10.84, 7.22], [-6.3, 11.74, 8.13], [-5.41, 12.64, 7.23], [-4.5, 13.54, 8.13], [-7.22, 9.03, 9.02], [-6.32, 9.93, 9.93], [-5.41, 10.83, 9.02], [-4.5, 11.73, 9.93], [-3.61, 12.63, 9.02], [-2.71, 13.54, 9.92], [-7.22, 7.22, 10.83], [-6.32, 8.11, 11.74], [-5.42, 9.02, 10.83], [-4.51, 9.92, 11.73], [-3.61, 10.82, 10.82], [-2.71, 11.72, 11.72], [-1.82, 12.63, 10.81], [-0.93, 13.53, 11.71], [-7.25, 5.38, 12.64], [-6.31, 6.29, 13.58], [-5.42, 7.21, 12.65], [-4.51, 8.12, 13.54], [-3.61, 9.02, 12.63], [-2.71, 9.92, 13.53], [-1.82, 10.81, 12.61], [-0.92, 11.71, 13.52], [-0.05, 12.61, 12.58], [0.85, 13.57, 13.52], [-5.27, 5.51, 14.5], [-4.41, 6.41, 15.38], [-3.56, 7.26, 14.45], [-2.68, 8.15, 15.35], [-1.81, 9.02, 14.43], [-0.92, 9.92, 15.34], [-0.04, 10.78, 14.41], [0.86, 11.72, 15.35], [-7.08, 12.68, 9.13], [-6.21, 13.57, 10.02], [-7.22, 10.84, 10.82], [-6.3, 11.73, 11.73], [-5.36, 12.64, 10.88], [-4.48, 13.54, 11.76], [-7.22, 9.01, 12.63], [-6.31, 9.91, 13.54], [-5.41, 10.82, 12.64], [-4.51, 11.73, 13.54], [-3.59, 12.63, 12.65], [-2.7, 13.53, 13.54], [-7.22, 7.2, 14.45], [-6.31, 8.1, 15.37], [-5.4, 9.01, 14.44], [-4.51, 9.92, 15.34], [-3.61, 10.83, 14.44], [-2.71, 11.73, 15.34], [-1.8, 12.63, 14.44], [-0.9, 13.53, 15.34], [-7.21, 12.63, 12.62], [-6.31, 13.53, 13.53], [-7.22, 10.81, 14.42], [-6.32, 11.71, 15.32], [-5.41, 12.63, 14.44], [-4.52, 13.54, 15.35], [-7.21, 9.01, 16.24], [-6.31, 9.92, 17.14], [-5.42, 10.83, 16.24], [-4.52, 11.74, 17.15], [-3.62, 12.64, 16.24], [-2.71, 13.54, 17.14], [-7.23, 14.43, 14.43], [-6.33, 15.33, 15.34], [-7.24, 12.59, 16.2], [-6.35, 13.49, 17.1], [-5.44, 14.44, 16.25], [-4.5, 15.35, 17.16], [-7.44, 14.25, 17.86], [-7.02, 15.17, 18.71]]}}, "run_times": ["r²SCAN relaxation of the crystal's own cell in VASP (2 atoms): 31 s on 16 vCPUs (AMD EPYC).", "r²SCAN relaxation in VASP (184 atoms): 177 s on 32 vCPUs (Intel Xeon).", "a leg of a r²SCAN trajectory in VASP, 7 runs (184 atoms): 549 to 3,074 s each on 32 vCPUs (AMD EPYC, Intel Xeon).", "r²SCAN relaxation after a trajectory, in VASP, 3 runs (184 atoms): 303 to 810 s each on 32 vCPUs (AMD EPYC, Intel Xeon).", "single points in VASP (r²SCAN, PBEsol, RPBE), 3 runs (184 atoms): 93 to 139 s each on 32 vCPUs (AMD EPYC, Intel Xeon).", "single point in VASP (r²SCAN), 4 runs (184 atoms): 111 to 223 s each on 32 vCPUs (AMD EPYC, Intel Xeon).", "single points in VASP (r²SCAN, HSE06), 3 runs (184 atoms): 426 to 481 s each on 32 vCPUs (AMD EPYC).", "r²SCAN single point in VASP, with Bader's charges by critic2 (184 atoms): 85 s on 32 vCPUs (AMD EPYC)."]}